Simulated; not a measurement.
{"property": "capture of carriers at a defect's level", "host": "SiGe, ordered as zinc blende (the real alloy is random)", "formula": "SiGe", "space_group": "F-43m", "defect": "P on a site of Si next to a vacancy of Si", "symbol": "P_Si–v_Si", "level": "(+1/0)", "series": ["Capture at the levels of P_Si–v_Si in SiGe, ordered as zinc blende (the real alloy is random)", "Capture at the (+1/0) level of P_Si in SiGe, ordered as zinc blende (the real alloy is random), alone and with a neighbouring defect", "Capture at the (+1/0) level of v_Si in SiGe, ordered as zinc blende (the real alloy is random), alone and with a neighbouring defect"], "method": "Every value is calculated by DFT, and not measured, in our plane-wave PAW DFT code. Each is under its method's name: the screened hybrid HSE06; DD-r²SCAN, which is r²SCAN with a share of 1/ε∞ = 0.081 of unscreened exact exchange; the middle-range hybrid HISS; or plain r²SCAN, whose gap is too narrow. The cell has 216 sites, on r²SCAN's lattice, with a shifted 2×2×2 k-mesh and smooth cutoffs centred on 360 eV (HSE06 and HISS) and 390 eV (DD-r²SCAN and r²SCAN). The defect's runs and the band edges take large frozen cores for Ge. Each charge's start came from a search of many sites, shapes and spins in r²SCAN and HSE06, on an earlier build. HSE06 relaxed those starts. To find two states that a downhill path joins, one charge's structure is then given the other charge and relaxed. Each method relaxed both states at those spins, and followed each along the line through the minima, with closed shells kept unpolarised. Lower electronic states were searched for at both minima's structures, and not at the other points. The points take a looser SCF tolerance than the default, which moved a test's energy by under 0.2 meV. Where the carrier leaves its orbital on the defect, the difference of the two curves is extended as a straight line. Levels have Kumagai and Oba's correction (Phys. Rev. B 89, 195205), and count from that method's own band edges. Cross-sections follow Alkauskas, Yan and Van de Walle (Phys. Rev. B 90, 075202), on each method's anharmonic curves. All take HSE06's electron–phonon coupling with the bands within 26 meV of the edge, uncorrected for the cell's charge, and a point charge's Sommerfeld factor at HSE06's harmonic mean mass. That analysis is by our own code. There is no spin–orbit coupling, dispersion term, vibrational entropy or narrowing of the gap by vibrations.", "lab_check": {"result": "This kind missed most of the marks that were set before it was compared with measurements. Only its levels passed. The figures are HSE06's, mostly for Si, Ge and GaN, and no gate oxide or silicon nitride was checked.", "levels": "Passed in HSE06 and DD-r²SCAN, and missed in the other two. 55 of 57 were found, and missed by 0.13 eV on average (10% of the gap), and by up to 0.67. DD-r²SCAN's missed by 0.13, HISS's by 0.18 and r²SCAN's by 0.28. Differences within a host missed by 0.14 eV, which is 90% of their mean size, though those over 0.2 eV had the right sign in 93% of pairs. The only three in oxides (Ga₂O₃ and ZnO) were all about 0.4 eV too shallow (34 to 71% of their depth). HSE06's gaps of GaN and AlN are 8% too narrow, and the other hybrids' 5 to 16% too wide. Oxides' gaps may be further off.", "relaxation_energies": "Missed. 20 were too large by 0.17 eV on average (53% of the measured mean), as an offset and not a factor, and the other hybrids' were larger still. In GaN about 0.07 eV of that comes from how the measured ones are defined. Changes within a host were good to 28%, and those over 0.1 eV had the right sign in 96% of pairs. Ten phonon energies were 37% too low, largely as they leave out the ions beyond the cell.", "light": "Missed. All 16 energies were too low, by 0.45 eV on average (17%; DD-r²SCAN's missed by 12% and HISS's by 11%) and by up to 1.3 in ZnO, though changes over 0.2 eV within a host all had the right sign. Ten widths in GaN were within 11% on average, but their order was unreliable.", "cross_sections": "Missed badly. 30 of 44 got a value. The 16 that release under three times their relaxation energy were off by a median factor of 10, and by up to 10⁵. The other 14 were off by a median factor of about 6,000, and by up to 10¹⁰ or more, nearly all too low, as were all 7 at attractive centres.", "barriers": "Missed. The cross-sections' own had a value for only 11, which missed by 0.02 eV on average, or as much as their size. Of the 16 classical barriers on the curves, 8 were under 0.1 eV, and the rest were 0.12 to 2.3 eV. So a high barrier or a small cross-section here doesn't show that the real capture is slow."}, "known_error": "A random sample, of 69 levels of 25 defects, was repeated in HSE06 in a cell about twice as large, at one k-point. In gaps over 2 eV the levels moved by 0.3% of the gap on average, the relaxation energies by 1.5% of their mean and the barriers by 5% of theirs. In narrower gaps those were 1.3%, 7% and 27%, the last mostly in a few cases. Cross-sections typically moved under twofold, but at worst by over 10⁵ (in Ge). By the later, fuller set of those repeats, about one in nine distances between the minima, and one in seven Huang–Rhys factors, moved by 10% or more. Searching 26 crossings in all coordinates changed their barriers by about 20% of their mean, and lowered 5 by over 0.1 eV. In a small cell, VASP's HSE06 repeated 172 sums of the two relaxation energies to 0.3% of their mean in the wider gaps, and to 0.5% in the narrower. In one more it ended in another electronic state, and was 55% higher. A barrier that rests on an extended curve is rough. Searching 61 defects again, with three times the random moves, found a lower state at 7 of their 183 stable charges (4%).", "definitions": "Q is the mass-weighted distance along the straight line from the higher charge's minimum (x = 0) to the lower's (x = 1). A charge's relaxation energy is its energy at the other's structure above its own minimum. Its phonon energy is from the cell's curvature along Q about that minimum, and its Huang–Rhys factor counts the phonons in its relaxation. A barrier on the curves is the least classical energy at which the two states meet, with the carrier at its band's edge. Tunnelling or a crossing off the line can make a real activation energy far lower, and a repulsive centre's field adds to it. Marcus's is (released − λ)²/4λ, for the mean relaxation energy λ, where the two are within twofold. A capture is inverted if it releases more than the final charge's relaxation energy. Light's energies are vertical ones, between the level and that band's edge. They're given where they lie in the gap and both charges keep the carrier on the defect, and don't show that it glows. A width is at half height, for a Gaussian. It takes one vibration along the line for all those in the cell, and so is narrower than they would give wherever soft and stiff ones both take part. A cross-section is for direct capture by many phonons alone, into one final structure, and is the coefficient over √(3kT/m), with the density-of-states mass. It leaves out capture through excited or hydrogen-like states, other vibrations, Auger capture and light, so a real one can be far larger. The carrier is taken to be in its band, though many oxides trap holes by themselves. A host's atom between the sites, with an empty site beside it, has sometimes just swung aside by about 1 Å, with its bonds whole. A small v is a vacancy.", "notes_with_values_in_HSE06_unless_they_name_another_method": ["Some of these results are doubtful; see the notes after them."], "band_gap_eV": {"HSE06": 1.09, "DD-r²SCAN": 1.1, "HISS": 1.35, "r²SCAN": 0.77}, "level_above_valence_band_eV": {"HSE06": 0.16, "DD-r²SCAN": 0.09, "HISS": 0.18, "r²SCAN": 0.03}, "distance_between_the_minima_u½Å": {"HSE06": 2.54, "DD-r²SCAN": 4.08, "HISS": 4.73, "r²SCAN": 2.09}, "longest_move_of_an_atom_Å": {"HSE06": 0.14, "DD-r²SCAN": 0.23, "HISS": 0.29, "r²SCAN": 0.12}, "states": [{"charge": 1, "net_spin_μB": 0, "structure_in_HSE06": "One P lies on a 4-fold site of Si, with 4 Ge at 2.39 to 2.42 Å. A 4-fold site of Si is empty, 3.95 Å from the P.", "relaxation_energy_eV": {"HSE06": 0.1, "DD-r²SCAN": 0.13, "HISS": 0.17, "r²SCAN": 0.05}, "phonon_energy_meV": {"HSE06": 12, "DD-r²SCAN": 10, "HISS": 10, "r²SCAN": 11}, "Huang_Rhys_factor": {"HSE06": 8.4, "DD-r²SCAN": 14.0, "HISS": 18.0, "r²SCAN": 5.0}}, {"charge": 0, "net_spin_μB": 1, "structure_in_HSE06": "One P lies on a 4-fold site of Si, with 4 Ge at 2.38 to 2.43 Å. A 4-fold site of Si is empty, 3.97 Å from the P.", "relaxation_energy_eV": {"HSE06": 0.11, "DD-r²SCAN": 0.13, "HISS": 0.22, "r²SCAN": 0.06}, "phonon_energy_meV": {"HSE06": 12, "DD-r²SCAN": 9, "HISS": 11, "r²SCAN": 10}, "Huang_Rhys_factor": {"HSE06": 9.4, "DD-r²SCAN": 14.0, "HISS": 20.0, "r²SCAN": 5.8}}], "electron_capture": {"reaction": "P_Si–v_Si(+1) + e⁻ → P_Si–v_Si(0)", "centre": "attractive", "energy_released_eV": {"HSE06": 0.93, "DD-r²SCAN": 1.01, "HISS": 1.17, "r²SCAN": 0.75}, "barrier_rests_on_an_extended_curve_in": "HSE06 and r²SCAN", "barrier_on_the_curves_eV": {"HSE06": 1.54, "DD-r²SCAN": "not found, as too few points count", "HISS": "not found, as too few points count", "r²SCAN": "over 2.5"}, "Marcus's_barrier_eV": {"HSE06": 1.62, "DD-r²SCAN": 1.48, "HISS": 1.2, "r²SCAN": 2.08}, "emitted_light_eV": {"HSE06": 0.82, "DD-r²SCAN": 0.88, "HISS": 0.95, "r²SCAN": 0.69}, "its_width_at_0_K_eV": {"HSE06": 0.09, "DD-r²SCAN": 0.06, "HISS": 0.08, "r²SCAN": 0.06}, "absorbed_light_that_frees_the_carrier_eV": {"HSE06": 1.03, "HISS": 1.34}, "doubts_on_the_cross_section": "In HSE06 the capture releases over three times its relaxation energy, where one vibration gives far too little, and other routes usually take over. An attractive centre often captures much faster through its hydrogen-like states.", "direct_multiphonon_cross_section_at_300_K_cm²": {"HSE06": "under 1e-24", "r²SCAN": "under 1e-24"}, "in_HSE06": {"coupling_eV_per_u½Å": 0.0056, "coupling_taken_at": "P_Si–v_Si(0)", "Sommerfeld_factor_at_300_K": 6.7}}, "hole_capture": {"reaction": "P_Si–v_Si(0) + h⁺ → P_Si–v_Si(+1)", "centre": "neutral", "energy_released_eV": {"HSE06": 0.16, "DD-r²SCAN": 0.09, "HISS": 0.18, "r²SCAN": 0.03}, "barrier_rests_on_an_extended_curve_in": "HSE06 and HISS", "barrier_on_the_curves_eV": {"HSE06": 0.01, "DD-r²SCAN": 0.01, "HISS": 0.0, "r²SCAN": 0.0}, "Marcus's_barrier_eV": {"HSE06": 0.01, "DD-r²SCAN": 0.0, "HISS": 0.0, "r²SCAN": 0.0}, "emitted_light_eV": {"HSE06": 0.06}, "absorbed_light_that_frees_the_carrier_eV": {"HSE06": 0.27, "DD-r²SCAN": 0.22, "HISS": 0.4, "r²SCAN": 0.09}, "direct_multiphonon_cross_section_at_300_K_cm²": {"HSE06": 3.7e-14, "r²SCAN": 1.3e-14}, "in_HSE06": {"coupling_eV_per_u½Å": 0.018, "coupling_taken_at": "P_Si–v_Si(+1)", "Sommerfeld_factor_at_300_K": 1.0, "coefficient_at_300_K_cm³_per_s": 6.3e-07, "cross_section_cm²": {"150 K": 4.7e-14, "450 K": 2.9e-14}, "its_activation_energy_near_300_K_eV": -0.01}}, "agreement_between_methods": {"the_level_lies": {"in the gap's lower half": "HSE06, DD-r²SCAN, HISS and r²SCAN"}, "the_lower_barrier_on_the_curves_is": {"the hole's": "HSE06 and r²SCAN"}, "the_electron's_capture_is": {"inverted": "HSE06, DD-r²SCAN, HISS and r²SCAN"}, "the_hole's_capture_is": {"inverted": "HSE06 and HISS", "not inverted": "DD-r²SCAN and r²SCAN"}, "range_of_λ_among_the_hybrids_as_percent_of_its_mean": 63}, "atoms_in_HSE06": {"orbital_that_takes_the_carrier": "By Löwdin's projections at x = 0.5 and one k-point, which can make like atoms differ, it has 34% on Ge4 (mostly p) and 9% on Ge1 (mostly p), and 17% on the half of the atoms that is furthest from the defect.", "bonds_and_near_distances_that_change_most_Å_from_+1_to_0": ["Ge2–Ge1 3.554 → 3.406", "Ge4–Ge1 3.355 → 3.487", "Ge4–Ge3 3.730 → 3.642", "Si2–Ge4 2.465 → 2.417", "Ge1–Si1 2.535 → 2.487", "Si2–Ge9 2.457 → 2.415", "Ge8–Si1 2.445 → 2.410", "Si3–Ge1 2.441 → 2.471", "Ge9–Si4 2.434 → 2.410"], "shortest_distances_between_a_vacancy's_neighbours_Å": ["Ge–Ge 3.19 → 3.13 (3.92 in the perfect crystal)", "Ge–Ge 3.36 → 3.49 (3.92 in the perfect crystal)", "Ge–Ge 3.55 → 3.41 (3.92 in the perfect crystal)", "Ge–Ge 3.62 → 3.57 (3.92 in the perfect crystal)", "Ge–Ge 3.71 → 3.65 (3.92 in the perfect crystal)", "Ge–Ge 3.73 → 3.64 (3.92 in the perfect crystal)"], "columns": "atom | place at x = 0, in Å from the defect's middle | move to x = 1, in Å | moments at x = 0 and 1, in μB", "nearest_atoms": ["P1 | 1.41 -1.38 0.01 | 0.00 -0.02 0.03 | 0.00 0.00", "Ge1 | -0.04 0.25 1.06 | -0.11 -0.09 -0.01 | 0.00 0.04", "Ge2 | -2.83 0.28 -1.14 | 0.05 0.01 0.04 | 0.00 0.05", "Ge3 | -2.83 2.54 1.11 | 0.02 -0.01 -0.02 | 0.00 0.00", "Ge4 | 0.03 2.65 -1.28 | -0.10 0.07 -0.03 | 0.00 0.38", "Ge5 | 2.80 -0.04 -1.40 | -0.04 0.01 0.01 | 0.00 0.00", "Ge6 | 2.78 -2.79 1.38 | 0.00 -0.01 0.00 | 0.00 0.00", "Ge7 | -0.01 -2.73 -1.37 | 0.01 -0.01 0.01 | 0.00 0.00", "Si1 | -1.36 -1.26 2.62 | 0.03 -0.06 0.06 | 0.00 0.04", "Si2 | -1.43 4.06 -2.68 | 0.02 0.07 -0.07 | 0.00 0.05", "Si3 | 1.38 1.35 2.72 | -0.05 -0.05 -0.04 | 0.00 0.00", "Ge8 | -0.03 -2.70 4.08 | 0.00 -0.04 0.04 | 0.00 0.01", "Ge9 | -0.03 5.48 -4.11 | 0.00 0.05 -0.04 | 0.00 0.04", "Si4 | -1.41 6.90 -5.53 | 0.00 0.03 -0.03 | 0.00 0.02"]}, "curves_in_HSE06": {"columns": "x | Q in u½Å | the cell's energy in eV above its own minimum, of P_Si–v_Si(+1) | of P_Si–v_Si(0). Brackets mark a point that the curve leaves out, as one charge's electrons are changing their state there or before it, and a dash one that wasn't obtained.", "points": ["-4.66 | -11.82 | 2.597 | –", "-3.45 | -8.75 | 1.403 | –", "-2.30 | -5.84 | 0.612 | –", "-1.17 | -2.96 | 0.151 | (0.439)", "0.00 | 0.00 | 0.000 | 0.113", "0.25 | 0.63 | 0.006 | 0.063", "0.50 | 1.27 | 0.025 | 0.028", "0.75 | 1.90 | 0.056 | 0.007", "1.00 | 2.54 | 0.098 | 0.000", "2.11 | 5.36 | (0.364) | 0.138", "3.32 | 8.42 | (0.842) | 0.608", "4.49 | 11.39 | (1.675) | 1.421", "5.65 | 14.33 | – | 2.614"]}, "host_crystal": {"primitive_cell_Å": ["2.7734 -2.7734 0.0000", "-2.7734 0.0000 -2.7734", "2.7734 2.7734 0.0000"], "supercell_matrix": [[3, 6, 3], [3, 0, 3], [3, 0, -3]], "nearest_image_Å": 16.6, "means_over_directions_in_HSE06": {"optical_permittivity": 12.37, "static_permittivity": 12.4}, "masses_of_one_band_and_valley_in_HSE06": {"electron": {"density_of_states": 0.33, "harmonic_mean": 0.26}, "hole": {"density_of_states": 0.46, "harmonic_mean": 0.16}}}, "notes_on_the_results": {"notes_with_values_in_HSE06_unless_they_name_another_method": ["The search for starts, in HSE06 or r²SCAN, met a state a little under its own lowest P_Si–v_Si(+1), at this charge or another, in which the host had rearranged further or another defect had formed. That state wasn't taken as a start.", "In the search for starts P_Si–v_Si(+1) had another spin within 0.1 eV, so its spin is undecided.", "At the other charge's structure P_Si–v_Si(+1) has a lower electronic state than the one whose values are given: by 0.09 eV in DD-r²SCAN (net spin 0 μB) and 0.14 eV in HISS (net spin 0 μB).", "In the search for starts P_Si–v_Si(0) had another spin within 0.1 eV, so its spin is undecided.", "In DD-r²SCAN and HISS an atom ended over 0.25 Å from its start, so the values are for another structure than HSE06's.", "In DD-r²SCAN the carrier changes its orbital on the defect between the minima. The curves keep to one orbital, so barriers beyond that change are less sure.", "In HISS the curves leave out one or more points at or between the minima, from where the energy or slope breaks from their trend, so barriers beyond that are less sure."]}, "run_times": ["HSE06 relaxation and search for lower electronic states in our DFT code, 3 runs (215 atoms): 39 to 45 s each on one H100.", "HSE06 in our DFT code: both charges' relaxations, the points of both curves, and the searches for lower electronic states (215 atoms): 362 s on one H100.", "HSE06 relaxation of the perfect supercell, and band edges in the primitive cell, in our DFT code (216 atoms): 20 s on one H200.", "HSE06 electron–phonon couplings with the band edges in our DFT code (215 atoms): 299 s on one H100.", "DD-r²SCAN in our DFT code: both charges' relaxations, the points of both curves, and the searches for lower electronic states (215 atoms): 748 s on one H100.", "DD-r²SCAN relaxation of the perfect supercell, and band edges in the primitive cell, in our DFT code (216 atoms): 28 s on one H200.", "HISS in our DFT code: both charges' relaxations, the points of both curves, and the searches for lower electronic states (215 atoms): 754 s on one H100.", "HISS relaxation of the perfect supercell, and band edges in the primitive cell, in our DFT code (216 atoms): 24 s on one H200.", "r²SCAN in our DFT code: both charges' relaxations, the points of both curves, and the searches for lower electronic states (215 atoms): 3,702 s on 32 vCPUs (Intel Xeon 6975P-C).", "r²SCAN relaxation of the perfect supercell, and band edges in the primitive cell, in our DFT code (216 atoms): 45 s on 32 vCPUs (AMD EPYC)."]}